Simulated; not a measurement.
{"material": "amorphous SiO₂/largely crystalline HfO₂ with an oxide layer of Ac", "family": "dipole layers between amorphous silica and largely crystalline hafnia", "design": {"dopant": "Ac", "codopant": null, "share": 50}, "added_cations_1e14_per_cm2": {"Ac": 7.26}, "method": "Learned potentials made this structure. NEP89 quenched the two films, and PET-MAD relaxed them, and then, with every mass set to 25 u, melted the middle of the stack at 5000 K, held it at 3200 K for 4.5 ps, cooled it to 1400 K in 9 ps and then to 100 K, and relaxed it. r²SCAN at 500 eV (PAW, Γ point, dipole correction) then relaxed it for up to 12 steps, towards 0.12 eV/Å. Atoms tagged 0 stayed where the potentials put them, and those tagged 2 moved as one body. The undoped stacks' and crystalline oxides' values were calculated beforehand in the DFT code, with the same PAW files. A threshold shift is the vacuum step of a blank, which is the same stack with a layer of HfO₂, less this stack's.", "check_against_measurements": "This method missed its check: for six elements, differences between mean shifts were 0.32 V off, where 0.25 was allowed and predicting no change gives 0.44. That supports a large change's direction, and not its size. The other quantities are unchecked. No measured shift was compared for Ac.", "limits": "There is no silicon channel, gate metal or fixed charge, and the layer was put at the interface by hand. The potentials have no explicit long-range electrostatics. PET-MAD's energies favour large dipoles more than r²SCAN's do, so it probably exaggerates differences between layers. The slab's free faces can set its gap. The melt's height is fixed by an assumed volume for each oxide, which the added thickness mostly repeats.", "note": "This is one small glass. Its step scatters from glass to glass by 0.6 to 1.2 V, depending on the layer, so only the mean of many is a prediction. A state's shares are as the DFT code divides it among the atoms, and another division would give other shares.", "zero_of_the_shifts": "The blank only adds HfO₂ to HfO₂, which should shift nothing, yet its vacuum step lies 0.26 ± 0.05 V from that of the stack with no layer, for an unknown cause. So the zero of these shifts is unsure by about that much, and those from the blank were mostly more negative than the measured ones.", "threshold_shift_of_all_cells_V": {"mean": -0.705, "standard_error": 0.076, "cells": 128, "mean_from_the_stack_with_no_layer": -0.44}, "r2SCAN": {"vacuum_step_hafnia_less_silica_eV": -0.124, "slab_gap_eV": 4.031, "highest_filled_state_shares": {"O": 0.93, "Si": 0.0, "Hf": 0.01, "Ac": 0.05}, "lowest_empty_state_shares": {"O": 0.58, "Si": 0.03, "Hf": 0.28, "Ac": 0.11}, "threshold_shift_V": -1.272, "largest_force_left_eV_per_angstrom": 0.361, "dopants": {"Ac": {"effective_coordination_number": 5.08, "oxygen_bond_angstrom": 2.505, "share_of_its_oxygens_on_Si": 0.31, "share_of_its_oxygens_on_Hf": 0.69}}, "Si_O_Si_bridges": 44, "oxygens_on_one_Si": 8, "O_O_bonds": 0}, "structure_from_the_learned_potentials": {"cell_angstrom": [10.5, 10.5, 30.0], "elements": "O O Si O Si O O O O O Si Si O O O O O O O Si O O Si O O O O O Si O O O O Si O Si O Si O O Si O O O Si O O O Si O Si Si Si Si Si O O O O O O O O O Si Si Si Si O Si O Si O O O Hf O O O O O O O Hf Hf O O O O O Hf Hf O O O O O O Hf Hf O O Hf O Hf O O Hf Hf O Hf Hf O O Hf O Hf O O Hf O O O O O O Hf O Hf O O Hf O O O Hf O Hf Hf O O Hf Hf O Ac O O Ac O O O O Ac Ac O O Ac Ac O O O O Ac Ac", "tags": "11101100100001111100010011001010101110101001101101000000001100000111111121221212111222211121221111211111122112211222122221212222112211121122211211111111111111111111", "positions_angstrom": [[2.337, 3.337, 11.866], [10.221, 4.66, 9.566], [2.156, 0.599, 9.582], [2.556, 7.418, 8.776], [1.32, 2.051, 11.924], [8.389, 1.819, 13.818], [2.048, 0.667, 7.949], [3.734, 3.728, 6.015], [1.621, 9.566, 9.934], [0.396, 8.59, 7.731], [4.088, 7.032, 8.426], [5.14, 9.681, 6.897], [4.251, 5.845, 7.338], [6.444, 0.843, 15.796], [4.848, 7.892, 12.083], [8.0, 3.942, 12.457], [0.169, 7.382, 10.036], [0.836, 5.506, 11.673], [7.866, 5.01, 7.626], [4.957, 4.532, 6.7], [5.914, 10.472, 8.098], [8.204, 0.002, 9.426], [1.022, 4.642, 8.589], [4.654, 8.32, 7.636], [6.186, 1.522, 10.301], [6.308, 8.871, 10.194], [7.579, 8.41, 7.927], [7.849, 2.363, 8.366], [8.897, 2.556, 12.497], [9.134, 9.117, 5.855], [1.7, 0.781, 12.803], [1.551, 3.405, 7.677], [7.103, 4.229, 10.003], [1.189, 8.236, 9.08], [7.303, 8.918, 12.667], [10.168, 5.942, 10.581], [3.47, 5.669, 11.868], [7.139, 3.821, 8.446], [1.1, 1.59, 10.351], [9.204, 5.132, 5.483], [2.278, 4.796, 11.227], [6.347, 9.361, 5.821], [3.873, 10.435, 6.224], [2.279, 4.877, 9.613], [6.012, 9.03, 11.779], [7.524, 7.031, 5.74], [6.14, 5.673, 11.953], [4.758, 2.464, 17.01], [2.306, 0.413, 6.365], [3.604, 0.988, 10.261], [7.704, 5.474, 6.078], [7.001, 9.549, 8.921], [0.225, 5.644, 5.871], [2.143, 3.384, 6.136], [7.676, 8.526, 6.302], [5.615, 3.677, 7.917], [6.231, 4.824, 5.671], [2.024, 1.841, 5.632], [4.837, 6.554, 9.781], [8.659, 1.85, 11.057], [0.423, 7.21, 5.415], [0.58, 5.734, 7.465], [1.295, 9.807, 5.7], [1.266, 4.502, 5.306], [0.193, 8.676, 6.14], [4.811, 6.444, 11.39], [7.476, 4.996, 11.342], [7.718, 1.51, 9.784], [8.655, 6.07, 11.079], [4.9, 1.297, 11.285], [4.898, 2.353, 12.477], [5.303, 0.892, 16.977], [9.147, 6.976, 22.859], [0.51, 0.446, 21.004], [7.397, 9.728, 24.632], [5.65, 8.439, 24.253], [1.914, 7.079, 19.765], [2.151, 4.456, 22.669], [4.027, 0.913, 21.062], [3.901, 2.046, 24.691], [10.232, 6.357, 16.332], [3.116, 7.752, 17.482], [5.262, 4.78, 15.958], [9.153, 3.197, 24.257], [0.399, 0.612, 23.158], [5.655, 4.447, 22.672], [0.403, 2.046, 24.686], [5.505, 3.452, 19.54], [3.545, 9.356, 19.546], [7.809, 5.324, 18.216], [9.148, 8.44, 24.251], [2.173, 1.244, 20.404], [3.894, 9.73, 24.627], [7.398, 7.288, 24.679], [0.324, 5.679, 21.097], [1.925, 0.984, 18.444], [7.603, 8.359, 17.131], [5.372, 6.348, 18.1], [7.399, 5.856, 23.152], [6.05, 4.124, 17.761], [8.416, 3.233, 19.98], [8.156, 5.1, 15.105], [7.245, 7.316, 18.672], [7.521, 3.13, 16.852], [5.522, 10.271, 20.268], [3.896, 7.29, 24.679], [3.899, 4.485, 24.624], [2.164, 5.085, 20.454], [2.326, 9.724, 17.546], [0.394, 9.731, 24.623], [3.897, 5.859, 23.152], [1.215, 6.627, 17.732], [7.316, 5.347, 21.031], [7.403, 2.043, 24.694], [3.9, 0.612, 23.165], [0.401, 4.486, 24.62], [3.984, 7.364, 19.44], [5.653, 9.698, 22.674], [2.15, 6.978, 22.855], [5.653, 3.194, 24.259], [2.152, 1.726, 22.87], [3.898, 5.96, 20.978], [5.649, 6.972, 22.862], [2.876, 5.245, 18.47], [2.146, 9.702, 22.669], [9.151, 4.451, 22.669], [2.152, 3.198, 24.255], [5.652, 1.723, 22.877], [9.092, 5.081, 20.158], [10.488, 2.807, 12.526], [9.15, 1.726, 22.873], [7.4, 0.609, 23.166], [5.902, 8.274, 19.89], [5.871, 0.451, 18.434], [4.758, 7.671, 14.97], [2.148, 8.442, 24.248], [0.689, 8.612, 18.148], [6.724, 3.186, 20.978], [0.398, 5.861, 23.147], [7.404, 4.484, 24.627], [9.143, 9.701, 22.672], [9.134, 4.569, 16.726], [4.181, 6.43, 16.295], [0.399, 7.29, 24.674], [2.105, 3.205, 17.374], [2.002, 3.141, 19.952], [1.566, 8.247, 13.423], [3.235, 9.69, 14.126], [0.128, 4.998, 18.509], [5.106, 10.354, 12.073], [6.964, 1.003, 20.99], [10.356, 3.001, 16.391], [10.037, 9.414, 12.731], [7.599, 7.596, 14.823], [9.479, 7.298, 13.376], [9.103, 9.634, 14.794], [0.165, 8.532, 20.662], [0.763, 6.159, 14.13], [2.32, 5.702, 15.994], [4.07, 10.429, 16.553], [1.584, 10.085, 15.796], [8.925, 7.222, 19.727], [6.28, 3.074, 14.464], [8.886, 0.776, 16.251]]}, "structure_after_r2SCAN": {"cell_angstrom": [10.5, 10.5, 30.0], "elements": "O O Si O Si O O O O O Si Si O O O O O O O Si O O Si O O O O O Si O O O O Si O Si O Si O O Si O O O Si O O O Si O Si Si Si Si Si O O O O O O O O O Si Si Si Si O Si O Si O O O Hf O O O O O O O Hf Hf O O O O O Hf Hf O O O O O O Hf Hf O O Hf O Hf O O Hf Hf O Hf Hf O O Hf O Hf O O Hf O O O O O O Hf O Hf O O Hf O O O Hf O Hf Hf O O Hf Hf O Ac O O Ac O O O O Ac Ac O O Ac Ac O O O O Ac Ac", "tags": "11101100100001111100010011001010101110101001101101000000001100000111111121221212111222211121221111211111122112211222122221212222112211121122211211111111111111111111", "positions_angstrom": [[2.235, 3.326, 11.929], [10.202, 4.658, 9.544], [2.118, 0.615, 9.58], [2.556, 7.418, 8.776], [1.23, 2.025, 11.96], [8.093, 1.641, 13.543], [2.048, 0.667, 7.949], [3.734, 3.728, 6.015], [1.659, 9.564, 9.903], [0.396, 8.59, 7.731], [4.088, 7.032, 8.426], [5.14, 9.681, 6.897], [4.251, 5.845, 7.338], [5.58, 0.814, 15.853], [4.691, 7.921, 12.018], [7.98, 3.973, 12.45], [0.168, 7.342, 9.963], [0.82, 5.515, 11.678], [7.866, 5.01, 7.626], [4.957, 4.532, 6.7], [5.914, 10.472, 8.098], [8.236, 0.002, 9.332], [1.022, 4.642, 8.589], [4.654, 8.32, 7.636], [6.209, 1.444, 10.273], [6.389, 8.93, 10.286], [7.579, 8.41, 7.927], [7.849, 2.363, 8.366], [8.769, 2.524, 12.419], [9.134, 9.117, 5.855], [1.646, 0.787, 12.858], [1.551, 3.405, 7.677], [7.1, 4.305, 9.986], [1.189, 8.236, 9.08], [6.89, 9.077, 13.0], [10.185, 5.938, 10.56], [3.492, 5.609, 11.838], [7.139, 3.821, 8.446], [1.063, 1.584, 10.371], [9.204, 5.132, 5.483], [2.245, 4.774, 11.268], [6.347, 9.361, 5.821], [3.873, 10.435, 6.224], [2.253, 4.849, 9.641], [5.845, 9.116, 11.828], [7.524, 7.031, 5.74], [6.15, 5.766, 11.93], [3.838, 2.315, 17.249], [2.306, 0.413, 6.365], [3.58, 1.109, 10.106], [7.704, 5.474, 6.078], [7.001, 9.549, 8.921], [0.225, 5.644, 5.871], [2.143, 3.384, 6.136], [7.676, 8.526, 6.302], [5.615, 3.677, 7.917], [6.231, 4.824, 5.671], [2.024, 1.841, 5.632], [4.86, 6.562, 9.757], [8.699, 1.967, 10.908], [0.423, 7.21, 5.415], [0.58, 5.734, 7.465], [1.295, 9.807, 5.7], [1.266, 4.502, 5.306], [0.193, 8.676, 6.14], [4.784, 6.456, 11.369], [7.469, 5.042, 11.35], [7.729, 1.479, 9.74], [8.713, 6.082, 11.171], [4.836, 1.349, 11.166], [4.873, 2.491, 12.26], [4.432, 0.804, 17.008], [8.391, 6.877, 22.848], [-0.247, 0.336, 20.977], [6.641, 9.63, 24.621], [4.894, 8.341, 24.242], [1.112, 6.912, 19.726], [1.395, 4.357, 22.658], [3.279, 0.81, 21.065], [3.145, 1.947, 24.68], [9.403, 6.203, 16.391], [2.323, 7.628, 17.455], [4.467, 4.564, 15.992], [8.397, 3.098, 24.246], [-0.357, 0.513, 23.147], [4.899, 4.349, 22.661], [-0.353, 1.947, 24.675], [4.719, 3.357, 19.621], [2.655, 9.306, 19.543], [6.975, 5.228, 18.256], [8.392, 8.342, 24.24], [1.433, 1.008, 20.279], [3.138, 9.631, 24.616], [6.642, 7.189, 24.668], [-0.405, 5.527, 21.107], [1.042, 0.793, 18.339], [6.778, 8.372, 17.583], [4.546, 6.248, 18.144], [6.643, 5.758, 23.142], [5.209, 3.976, 17.787], [7.635, 3.101, 20.007], [7.456, 4.849, 15.112], [6.387, 7.13, 18.935], [6.714, 2.974, 17.006], [4.725, 10.156, 20.297], [3.14, 7.191, 24.668], [3.143, 4.386, 24.613], [1.409, 4.896, 20.403], [1.457, 9.567, 17.394], [-0.362, 9.632, 24.612], [3.141, 5.76, 23.142], [0.415, 6.47, 17.69], [6.537, 5.244, 21.026], [6.647, 1.945, 24.682], [3.144, 0.513, 23.154], [-0.355, 4.388, 24.609], [3.126, 7.286, 19.426], [4.897, 9.6, 22.663], [1.394, 6.88, 22.844], [4.897, 3.095, 24.248], [1.396, 1.627, 22.859], [3.097, 5.852, 20.964], [4.893, 6.873, 22.851], [2.096, 5.081, 18.438], [1.39, 9.603, 22.658], [8.395, 4.352, 22.658], [1.396, 3.099, 24.244], [4.896, 1.624, 22.866], [8.36, 4.944, 20.194], [10.374, 2.734, 12.596], [8.394, 1.628, 22.862], [6.644, 0.51, 23.155], [4.997, 8.142, 20.044], [5.136, 0.315, 18.425], [4.213, 7.464, 15.082], [1.392, 8.343, 24.237], [-0.131, 8.46, 18.093], [5.947, 3.1, 21.016], [-0.358, 5.762, 23.136], [6.648, 4.386, 24.616], [8.387, 9.603, 22.661], [8.346, 4.425, 16.826], [3.425, 6.242, 16.317], [-0.357, 7.192, 24.664], [1.274, 3.034, 17.308], [1.277, 2.931, 19.942], [1.15, 8.012, 13.546], [2.88, 9.391, 14.044], [-0.675, 4.88, 18.577], [4.842, 10.4, 11.95], [6.221, 0.84, 20.97], [9.513, 2.86, 16.543], [9.629, 9.768, 13.727], [6.992, 7.621, 15.142], [8.893, 7.548, 13.835], [8.243, 9.734, 15.571], [-0.558, 8.383, 20.655], [-0.026, 6.024, 14.07], [1.51, 5.584, 15.976], [3.272, 10.266, 16.58], [0.862, 9.923, 15.599], [8.135, 7.062, 19.873], [6.031, 2.959, 14.397], [7.649, 0.509, 17.272]]}, "run_times": ["melt and quench of 2 cells with the learned potential PET-MAD, 64 runs (164 atoms): 2,915 to 5,634 s each on 4 vCPUs (AMD EPYC, Intel Xeon).", "r²SCAN relaxation, 128 runs (164 atoms): 361 to 2,056 s each on 16 vCPUs (AMD EPYC, Intel Xeon).", "HSE06 single point, 4 runs (164 atoms): 862 to 1,192 s each on 16 vCPUs (AMD EPYC)."]}